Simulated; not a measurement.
{"fragment": "SiH2CH3", "formula": "SiCH5", "covered_by": "I*, 7 in the cell, or 5.6 a nm²", "face": "tetragonal MoSi₂(112)", "about": "Part of a network of reactions for the thermal atomic layer deposition of MoSi2 on itself. The slab was cut from the crystal at rev-vdW-DF2's lattice (a = 3.215, c = 7.867 Å), and is 8.3 Å thick, with its lowest 57% of atoms held and Si outermost. In rev-vdW-DF2 it had the lowest surface energy of 19 endings of 9 low-index faces that aren't polar, each in its smallest cell, at chemical potentials midway between those of the film's equilibria with its two neighbouring solids. In rev-vdW-DF2's tests of this slab with Cl, CO and an adatom, a finer k-mesh than the energies' moved an energy of adsorption by up to 0.02 eV (1.8%), a wider cell (where the site was the same) by 0.03 eV (2.3%), and more held layers by 0.09 eV (7.4%), where the percentages are of those energies' mean size. Its outer atoms shift off their symmetric places, in patterns that lie within 0.02 eV a cell of one another. The film is taken to be this form of the crystal, though it may grow in another, or be amorphous.", "method": "Plane-wave PAW DFT in our DFT code. rev-vdW-DF2 made the structures and vibrations, from starts that learned potentials proposed, and r²SCAN+rVV10, optB88-vdW and RPBE are single points on those structures. optB88-vdW is close kin to rev-vdW-DF2, so their agreement shows little. RPBE has no dispersion, so it binds large fragments too weakly, to the slab and to each other. A star marks what is adsorbed. Energies are electronic, with no zero-point energy unless they say so. PET-MAD ran with D3 dispersion. The slab is Mo24Si60, with its lowest 48 atoms held, in a cell of 1.24 nm² by 25 Å, with a dipole correction. Its k-mesh is 2×2 shifted for structures and 3×3 for energies, which are extrapolated from a Gaussian smearing of 0.2 eV. Each energy had a search for lower electronic states. rev-vdW-DF2's also tested for a magnet, and the other methods have spin only where it found one. In a bond or a structure the slab's atoms are marked (s) and the layer's (l), and z is from the slab's highest atom under the layer alone. Atoms count as bonded within 1.22 times the sum of their covalent radii plus 0.1 Å, and hollows of different stacking aren't told apart. Wavenumbers are with the slab held still, so by the reduced mass the stretch of a bond to one of its atoms is too low, by up to about half where that atom is much the lighter. The layer is held still too, so the stretch of a heavy atom's bond to one of its light atoms can be several times too low. The layer's copies are spectators, and whatever the equation names is added to them. Every structure has that same count, which stay whole on the slab but are arranged anew, and its energy is taken against the layer alone, as its own search arranged it, which needn't be the lowest way. What is added can squeeze the spectators into the rest of a small cell, which can cost more than on a wide face at this coverage. Only a metal atom that is added, bare or in a complex, may bond to spectators, and not if one of its ligands is their like. Any other bond to one counts as another species, and so as another step. Whether such a layer would form, or last at a process's temperature, isn't tested here.", "the_layer_alone_in_rev-vdW-DF2": {"copies_by_their_bonds": {"I to 1 Si": 6, "I to 1 Mo and 2 Si": 1}, "it_rebuilds_the_face": "It moves atoms of the slab by up to about 1.0 Å."}, "known_errors": ["Against 9 binding energies of H, O and small molecules on Ru, Rh and Ir, derived from measurements, the mean absolute error was 0.33 eV (29% of the mean size) in rev-vdW-DF2, 0.49 (43%) in r²SCAN+rVV10, 0.33 (29%) in optB88-vdW and 0.29 (25%) in RPBE. In rev-vdW-DF2, all of them were too strong. RPBE's error is mostly that of NH₃ and two alkanes, which it binds too weakly or not at all. In rev-vdW-DF2, 7 differences between them of over 0.2 eV (0.61 on average) were 25% off, and 100% had the right sign. So rev-vdW-DF2 missed our pass mark (0.2 eV and 25%, with differences under 50% off and 85% right in sign). Trends between faces are barely tested. No measured case had a halogen, a precursor or a large ligand, or was on Mo or a compound.", "That check is of clean faces. Among spectators only two values were checked, water's binding among O on Ru and CO's barrier to burning among O on Rh (with 0.44 of a layer, against the measured 0.5), and the mean absolute error was 0.18 eV (20% of the mean size) in rev-vdW-DF2, 0.33 (37%) in r²SCAN+rVV10, 0.18 (21%) in optB88-vdW and 0.27 (30%) in RPBE. These are too few for a pass.", "A lower arrangement may exist. A fragment that is no step's reactant has seldom had such a start.", "Of 161 random states and tops on covered faces, a search twice as long from another seed found one lower by over 0.1 eV for 29 (18%), by 1.12 eV at most, and only a higher one for 25. It found one for 1 of the 2 that had none.", "In 14 random cases with no spin in the narrower cells, VASP's r²SCAN+rVV10 gave the saddles' heights over their two ends within 0.008 eV of this program's on average (1.0% of their mean size), and 0.04 eV at worst."], "search": "The learned potential PET-MAD relaxed 124 starts, and then 64 changes to the lowest. Some were set aside, as it bonded to a spectator (23 starts); one of the slab's atoms left its site (11 starts); a spectator rose out of contact with the slab (3 starts); two spectators came within bonding distance (1 start); it broke up (1 start). Another learned potential relaxed the lowest again. DFT relaxed 5 of the proposed structures.", "reaction": "CH4(g) + SiH4(g) → SiH2CH3* + 1.5 H2(g)", "its_energy_eV": {"covered": {"rev-vdW-DF2": 0.27, "r²SCAN+rVV10": 0.2, "optB88-vdW": 0.35, "RPBE": 1.55, "range": "1.35 eV, 228% of their mean size (0.15 eV without RPBE)", "signs": "agree"}, "clean": {"rev-vdW-DF2": -0.62, "r²SCAN+rVV10": -0.67, "optB88-vdW": -0.66, "RPBE": -0.16}}, "rise_from_the_clean_face_eV": {"rev-vdW-DF2": 0.9, "r²SCAN+rVV10": 0.87, "optB88-vdW": 1.01, "RPBE": 1.71, "range": "0.84 eV, 75% of their mean size (0.14 eV without RPBE)", "signs": "agree"}, "in_rev-vdW-DF2": {"bonded": "Si to 1 Mo and 1 Si; H to 1 Si", "bonded_on_the_clean_face": "Si to 1 Si", "bonds_to_the_slab_Å": {"Si5–Si(s)": [2.49], "Si5–Mo(s)": [2.57], "H6–Si(s)": [1.66]}, "own_bonds_Å": {"C1–H2": 1.1, "C1–H3": 1.1, "C1–H4": 1.1, "C1–Si5": 1.88, "Si5–H6": 1.68, "Si5–H7": 1.5}, "bader_charge_e": -0.25, "bader_charges_e": {"C1": -0.74, "H2": 0.04, "H3": 0.03, "H4": 0.03, "Si5": 1.73, "H6": -0.72, "H7": -0.63}, "work_function_eV": {"the_layer_alone": 5.22, "with_it": 5.06}, "wavenumbers_cm-1": "92 118 159 204 229 264 500 650 691 740 800 825 1223 1342 1389 1394 1430 2102 2947 3029 3035", "to_the_nearest_spectators_Å": ["H6–I(l) 2.82", "H6–I(l) 2.85", "H4–I(l) 3.03"], "structure_Å": "C1 0.00 0.00 2.26; H2 0.37 1.02 2.44; H3 -0.03 -0.55 3.21; H4 -1.02 0.07 1.86; Si5 1.12 -0.88 1.04; H6 0.25 -2.32 1.05; H7 2.22 -1.69 1.65; Mo(s) 1.29 -0.37 -1.47; Si(s) 0.24 -2.55 -0.59; I(l) -2.57 -2.44 1.12; I(l) 0.01 -4.88 2.28; I(l) -3.88 0.99 2.29"}, "run_times": ["a search for a fragment's layers with the learned potential PET-MAD (102 atoms): 2,400 s on 16 vCPUs (AMD EPYC).", "anneals by molecular dynamics, and relaxations with a learned potential, and not DFT (91 atoms): 99 s on one shared H100.", "relaxations with a learned potential, and not DFT, 2 runs (91 to 98 atoms): 1 to 2 s each on one shared H100.", "rev-vdW-DF2 relaxation of a slab in our DFT code, 10 runs (91 to 98 atoms): 82 to 277 s each on 16 vCPUs (AMD EPYC, Intel Xeon).", "rev-vdW-DF2 single point on a slab in our DFT code, with a search for lower electronic states, 4 runs (91 to 98 atoms): 75 to 678 s each on 16 vCPUs (AMD EPYC, Intel Xeon).", "a search for a fragment's poses with the learned potential PET-MAD (91 atoms): 334 s on 16 vCPUs (AMD EPYC).", "a search for a fragment's poses among spectators with the learned potential PET-MAD (98 atoms): 467 s on 16 vCPUs (AMD EPYC).", "r²SCAN+rVV10 single point on a slab in our DFT code, with a search for lower electronic states, 2 runs (91 to 98 atoms): 106 to 192 s each on 16 vCPUs (AMD EPYC).", "optB88-vdW single point on a slab in our DFT code, with a search for lower electronic states, 2 runs (91 to 98 atoms): 45 to 60 s each on 16 vCPUs (AMD EPYC).", "RPBE single point on a slab in our DFT code, with a search for lower electronic states, 2 runs (91 to 98 atoms): 40 to 61 s each on 16 vCPUs (AMD EPYC).", "rev-vdW-DF2 force constants of an adsorbate by finite differences in our DFT code, 2 runs (98 atoms): 276 to 1,076 s each on 16 vCPUs (AMD EPYC, Intel Xeon)."]}